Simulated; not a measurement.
{"fragment": "HCl", "formula": "HCl", "face": "PtSi(011)", "about": "Part of a network of reactions for the thermal atomic layer deposition of PtSi on itself. The slab was cut from the crystal at rev-vdW-DF2's lattice (a = 5.657, b = 3.626, c = 5.967 Å), and is 8.2 Å thick, with its lowest 50% of atoms held and Si outermost. In rev-vdW-DF2 it had the lowest surface energy of 37 endings of 9 low-index faces that aren't polar, each in its smallest cell, at chemical potentials midway between those of the film's equilibria with its two neighbouring solids. In rev-vdW-DF2's tests of this slab with Cl, CO and an adatom, a finer k-mesh than the energies' moved an energy of adsorption by up to 0.02 eV (1.4%), and more held layers by 0.11 eV (9.7%), where the percentages are of those energies' mean size.", "method": "Plane-wave PAW DFT. rev-vdW-DF2 made the structures and vibrations, from starts that learned potentials proposed, and r²SCAN+rVV10, optB88-vdW and RPBE are single points on those structures. optB88-vdW is close kin to rev-vdW-DF2, so their agreement shows little, and RPBE has no dispersion, so it binds large fragments too weakly. A star marks what is adsorbed. Each fragment is alone in its cell on a clean face, where a film that grows is crowded and rough. Energies are electronic, with no zero-point energy unless they say so. The slab is Pt48Si48, with its lowest 48 atoms held, in a cell of 1.58 nm² by 25 Å, with a dipole correction. Its k-mesh is 2×2 shifted for structures and 2×2 shifted for energies, which are extrapolated from a Gaussian smearing of 0.2 eV. Each energy had a search for lower electronic states. rev-vdW-DF2's also tested for a magnet, and the other methods have spin only where it found one. Free molecules and solids were relaxed in rev-vdW-DF2 too, in cells and meshes of their own, and each method has one cutoff for them and the slab. Atoms count as bonded within 1.22 times the sum of their covalent radii plus 0.1 Å, and hollows of different stacking aren't told apart. Wavenumbers are with the slab held still, so by the reduced mass the stretch of a bond to one of its atoms is too low, by up to about half where that atom is much the lighter.", "search": "The learned potential PET-MAD relaxed 32 starts, which were made by docking it at random sites. It then tried 16 changes to the lowest. Another learned potential relaxed 48 more starts. DFT relaxed 5 of the proposed structures.", "known_errors": ["Against 9 binding energies of H, O and small molecules on Ru, Rh and Ir, derived from measurements, the mean absolute error was 0.33 eV (29% of the mean size) in rev-vdW-DF2, 0.49 (43%) in r²SCAN+rVV10, 0.33 (29%) in optB88-vdW and 0.29 (25%) in RPBE. In rev-vdW-DF2, all of them were too strong. RPBE's error is mostly that of NH₃ and two alkanes, which it binds too weakly or not at all. In rev-vdW-DF2, 7 differences between them of over 0.2 eV (0.61 on average) were 25% off, and 100% had the right sign. So rev-vdW-DF2 missed our pass mark (0.2 eV and 25%, with differences under 50% off and 85% right in sign). Trends between faces are barely tested. No measured case had a halogen, a precursor or a large ligand, or was on Mo or a compound.", "A random 75 early fragments were searched again, about three times as hard and from another seed. In rev-vdW-DF2 that found a state over 0.1 eV lower (3% of a mean formation energy) in 6 of them, by at most 0.8 eV. The larger ones among them had had about 50 to 65 starts on PET-MAD, where later ones have 112."], "first_starts_that_became_something_else_on_PET-MAD": {"Cl* + H*": 8}, "adsorption_energy_eV": {"reaction": "HCl(g) → HCl*", "rev-vdW-DF2": -0.24, "r²SCAN+rVV10": -0.26, "optB88-vdW": -0.28, "RPBE": 0.05, "range": "0.33 eV, 159% of their mean size (0.04 eV without RPBE)", "signs": "differ, but only by RPBE's"}, "desorption": {"about": "Whole, by detailed balance with an ideal gas, assuming that every collision sticks with no barrier, on 15 sites a nm². It may react sooner. The adsorbate's atoms vibrate harmonically on a rigid slab, with imaginary modes and those under 50 cm⁻¹ raised to that, which understates the entropy of what is loosely bound.", "°C": [200, 300, 400], "rev-vdW-DF2_zero_point_change_on_adsorbing_eV": 0.02, "free_energy_of_adsorption_at_10_Pa_eV": {"rev-vdW-DF2": [0.72, 0.91, 1.1], "r²SCAN+rVV10": [0.7, 0.89, 1.08], "optB88-vdW": [0.67, 0.87, 1.06]}, "log10_rate_constant_per_s": {"rev-vdW-DF2": [11.8, 12.1, 12.3], "r²SCAN+rVV10": [11.6, 11.9, 12.1], "optB88-vdW": [11.3, 11.7, 12.0], "range": [0.5, 0.4, 0.3]}, "unbound_at_this_structure_or_too_weakly_bound_for_a_rate_in": ["RPBE"]}, "in_rev-vdW-DF2": {"bonded": "no bond to the slab", "bonds_to_the_slab_Å": "none, and the nearest contact is 2.59 Å", "own_bonds_Å": {"Cl1–H2": 1.31}, "bader_charge_e": -0.07, "bader_charges_e": {"Cl1": -0.33, "H2": 0.27}, "work_function_eV": {"clean": 5.07, "with_it": 5.27}, "largest_move_of_a_slab_atom_Å": 0.02, "wavenumbers_cm-1": "17 28 62 248 293 2523", "poses_and_their_eV_above_it_on_the_structures_mesh": [["no bond to the slab", 0.0], ["no bond to the slab", 0.02]], "structure_Å": "Cl1 0.00 0.00 2.61; H2 0.21 -0.31 1.35"}, "run_times": ["a search for a fragment's poses with the learned potential PET-MAD (98 atoms): 161 s on 16 vCPUs (AMD EPYC).", "relaxations with a learned potential, and not DFT (98 atoms): 7 s on one shared H100.", "rev-vdW-DF2 relaxation of a slab, 6 runs (96 to 98 atoms): 43 to 432 s each on 16 vCPUs (AMD EPYC, Intel Xeon).", "rev-vdW-DF2 single point on a slab, with a search for lower electronic states, 3 runs (96 to 98 atoms): 25 to 474 s each on 16 vCPUs (AMD EPYC, Intel Xeon).", "r²SCAN+rVV10 single point on a slab, with a search for lower electronic states, 2 runs (96 to 98 atoms): 137 to 256 s each on 16 vCPUs (AMD EPYC, Intel Xeon).", "optB88-vdW single point on a slab, with a search for lower electronic states, 2 runs (96 to 98 atoms): 42 to 50 s each on 16 vCPUs (AMD EPYC).", "RPBE single point on a slab, with a search for lower electronic states, 2 runs (96 to 98 atoms): 25 to 103 s each on 16 vCPUs (AMD EPYC, Intel Xeon).", "rev-vdW-DF2 force constants of an adsorbate by finite differences in the DFT code (98 atoms): 224 s on 16 vCPUs (AMD EPYC)."]}